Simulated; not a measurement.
{"formula": "Bi2Ti4O11", "space_group": "C2/m", "property": "phonon spectrum", "method": {"name": "harmonic phonons by finite displacements in r²SCAN", "program": "Our DFT code for the forces and phonopy 4.13 for the interpolation, with our own scripts for the force constants and sums", "known_error": "In our tests of r²SCAN, 11 of 136 crystals with a measured structure had an imaginary mode, and in 7 crystals whose lowest mode was at 20i to 73i cm⁻¹, VASP's lay within 9 cm⁻¹ of it."}, "notes": ["The force constants are from frozen waves at 6 distinct wavevectors, on a superlattice that is at least 7 Å across.", "The LO–TO splitting is from Born charges and ε∞ found by perturbation theory in our DFT code with r²SCAN.", "The optical frequencies at Γ are without the shift of the longitudinal modes.", "The zone's boundary is listed only where a wave doubles the cell.", "The dispersion's lines are in the reciprocal axes of the conventional cell, and run from Γ up to the wave that doubles the primitive cell. A point with * is interpolated, which is least sure for the lowest branches, and can make a real mode imaginary. At ζ = 0 the longitudinal modes have their shift for that direction. On a superlattice under 10 Å across, a low mode with * can be off by half or more, as one was in our test of HfVGe.", "A negative frequency is an imaginary one.", "Wavevectors q are in the reciprocal axes of the conventional cell.", "The vibrations are calculated without spin–orbit coupling, which can shift them with such heavy atoms."], "caution": "Some of these results are doubtful; see the notes after them.", "values": {"has_imaginary_modes": true, "most_imaginary_frequency_cm-1": -51, "most_imaginary_at": "Γ", "highest_frequency_cm-1": 966, "optical_frequencies_at_gamma_cm-1": [-51, -26, 55, 64, 119, 126, 127, 158, 170, 174, 189, 191, 191, 220, 221, 229, 233, 247, 264, 265, 269, 272, 296, 296, 332, 345, 355, 363, 382, 395, 400, 409, 434, 441, 450, 455, 458, 491, 499, 511, 520, 574, 580, 605, 610, 689, 790, 897], "highest_longitudinal_frequency_at_gamma_cm-1": 966, "frequencies_at_zone_boundary_cm-1": {"q = (0, 0, 1/2)": [-41, -21, 50, 64, 78, 89, 97, 110, 119, 124, 156, 158, 169, 179, 179, 188, 213, 241, 241, 245, 247, 249, 258, 275, 283, 296, 330, 340, 348, 361, 380, 382, 394, 401, 435, 441, 449, 460, 465, 472, 490, 499, 518, 540, 590, 605, 610, 640, 765, 858, 882], "q = (1, 0, 0)": [-40, -19, 41, 54, 75, 100, 104, 111, 125, 152, 160, 162, 168, 178, 195, 205, 211, 234, 245, 246, 247, 254, 256, 270, 280, 288, 313, 333, 337, 378, 380, 387, 389, 400, 420, 437, 446, 459, 462, 477, 484, 500, 516, 572, 577, 603, 611, 633, 745, 860, 866], "q = (1, 0, 1/2)": [-34, -29, 51, 53, 75, 78, 94, 96, 137, 147, 159, 163, 176, 180, 189, 198, 206, 211, 240, 242, 248, 255, 264, 269, 276, 294, 328, 346, 348, 370, 372, 389, 403, 412, 424, 446, 450, 451, 461, 468, 484, 489, 521, 565, 583, 603, 611, 657, 695, 785, 961], "q = (1/2, 1/2, 1/2)": [-12, 50, 51, 56, 75, 82, 119, 120, 142, 146, 165, 167, 174, 198, 200, 208, 253, 255, 257, 264, 312, 325, 334, 339, 347, 354, 359, 372, 374, 393, 400, 405, 419, 421, 432, 462, 463, 469, 475, 481, 509, 512, 535, 544, 575, 592, 603, 779, 818, 848, 878], "q = (1/2, 1/2, 0)": [41, 50, 63, 67, 103, 104, 112, 130, 133, 139, 139, 160, 172, 185, 192, 221, 234, 276, 278, 300, 305, 311, 318, 332, 339, 361, 365, 375, 383, 386, 388, 390, 415, 419, 422, 459, 470, 474, 491, 496, 497, 507, 533, 544, 579, 592, 603, 784, 808, 859, 874]}, "dispersion_cm-1": {"(ζ, 0, 0)": {"ζ = 0": [-51, -26, 0, 0, 0, 55, 80, 125, 126, 127, 158, 170, 174, 189, 191, 192, 221, 223, 229, 233, 248, 265, 269, 272, 294, 296, 328, 343, 345, 355, 364, 382, 400, 409, 433, 439, 441, 455, 458, 491, 499, 511, 520, 574, 580, 605, 609, 626, 736, 790, 925], "ζ = 1/2*": [-39, -23, 39, 52, 62, 63, 115, 115, 126, 130, 162, 164, 173, 176, 192, 202, 215, 217, 239, 244, 248, 251, 258, 279, 282, 302, 325, 333, 341, 356, 379, 381, 402, 410, 429, 435, 444, 458, 459, 473, 498, 507, 516, 568, 581, 604, 610, 633, 739, 813, 908], "ζ = 1": [-40, -19, 41, 54, 75, 100, 104, 111, 125, 152, 160, 162, 168, 178, 195, 205, 211, 234, 245, 246, 247, 254, 256, 270, 280, 288, 313, 333, 337, 378, 380, 387, 389, 400, 420, 437, 446, 459, 462, 477, 484, 500, 516, 572, 577, 603, 611, 633, 745, 860, 866]}, "(0, ζ, 0)": {"ζ = 0": [-26, 0, 0, 0, 54, 55, 64, 119, 126, 127, 158, 173, 174, 189, 191, 209, 220, 221, 229, 247, 264, 264, 269, 272, 296, 296, 332, 344, 355, 363, 366, 382, 395, 400, 409, 434, 441, 450, 455, 491, 499, 511, 520, 574, 580, 605, 609, 689, 771, 790, 897], "ζ = 1/2*": [39, 50, 61, 68, 101, 111, 115, 122, 133, 139, 149, 168, 172, 180, 183, 227, 228, 276, 280, 306, 306, 313, 315, 327, 335, 349, 368, 372, 374, 385, 399, 403, 407, 430, 435, 449, 469, 470, 478, 493, 500, 518, 527, 549, 579, 590, 603, 784, 809, 861, 873], "ζ = 1": [-40, -19, 41, 54, 75, 100, 104, 111, 125, 152, 160, 162, 168, 178, 195, 205, 211, 234, 245, 246, 247, 254, 256, 270, 280, 288, 313, 333, 337, 378, 380, 387, 389, 400, 420, 437, 446, 459, 462, 477, 484, 500, 516, 572, 577, 603, 611, 633, 745, 860, 866]}, "(0, 0, ζ)": {"ζ = 0": [-51, -26, 0, 0, 0, 55, 87, 126, 127, 130, 158, 170, 174, 189, 191, 192, 221, 229, 233, 247, 255, 265, 269, 272, 293, 296, 324, 341, 345, 355, 364, 382, 400, 409, 421, 441, 443, 455, 458, 478, 499, 511, 520, 566, 580, 605, 609, 629, 790, 818, 902], "ζ = 1/4*": [-42, -25, 33, 53, 54, 64, 93, 120, 121, 129, 149, 159, 168, 181, 197, 207, 209, 228, 245, 246, 250, 255, 255, 280, 285, 296, 332, 342, 349, 352, 368, 383, 400, 408, 425, 438, 449, 453, 462, 480, 492, 507, 519, 550, 587, 605, 610, 635, 774, 839, 894], "ζ = 1/2": [-41, -21, 50, 64, 78, 89, 97, 110, 119, 124, 156, 158, 169, 179, 179, 188, 213, 241, 241, 245, 247, 249, 258, 275, 283, 296, 330, 340, 348, 361, 380, 382, 394, 401, 435, 441, 449, 460, 465, 472, 490, 499, 518, 540, 590, 605, 610, 640, 765, 858, 882]}}, "density_of_states": {"bin_width_cm-1": 50, "percent_of_modes": [3, 7, 8, 9, 8, 8, 9, 10, 9, 8, 6, 4, 3, 1, 1, 2, 2, 2, 0, 0], "percent_imaginary": 1.0}, "mean_frequency_cm-1": null, "zero_point_energy_meV_per_atom": null, "vibrational_entropy_J_per_K_mol_atoms": null, "isochoric_heat_capacity_J_per_K_mol_atoms": null}, "structure": {"cell": {"a": 14.723, "b": 3.777, "c": 10.164, "beta": 132.79}, "sites": [["Bi", "4i", 0.3898, 0, 0.1404], ["Ti", "4i", 0.1191, 0, 0.5331], ["Ti", "4i", 0.1618, 0, 0.2183], ["O", "2a", 0, 0, 0], ["O", "4i", 0.0633, 0, 0.6683], ["O", "4i", 0.1255, 0, 0.3551], ["O", "4i", 0.2094, 0, 0.0501], ["O", "4i", 0.2994, 0, 0.7601], ["O", "4i", 0.3547, 0, 0.4291]], "relaxed_in": "r²SCAN", "starting_structure": "a calculated one from the Materials Project"}, "ground_state": {"method": "r²SCAN", "program": "our DFT code", "energy_above_hull_meV_per_atom": 0, "magnetic_order": "none"}, "notes_on_the_results": {"notes": ["There are imaginary modes at 5 of the 6 wavevectors that were calculated. The lowest calculated mode is 51i cm⁻¹ at Γ. It has 46% of its kinetic energy on Bi, 34% on O and 20% on Ti, and moves the atoms mostly along b. O moves furthest. So the crystal would distort at 0 K, unless zero-point motion prevents it. Heat can make such a structure stable, which harmonic phonons can't show.", "The sums over the modes don't count as values, since they need every mode to be real. With every imaginary mode, which is 1.0% of all, taken as a real one of the same size, the sums over the zone give a mean frequency of 346 cm⁻¹, a zero-point energy of 64.4 meV per atom, and at 298 K an entropy of 21.4 and a heat capacity of 19.3 J/(K·mol of atoms). The lowest gap in the spectrum runs from 611 to 624 cm⁻¹.", "The remaining notes are on the crystal's structure and ground state.", "Without spin–orbit coupling, a wide gap in r²SCAN of an oxide of Bi is typically within about 10% of the measured edge of absorption."]}, "run_times": {"this_property": ["Our DFT code, r²SCAN single point (17 atoms, 96 k-points): 17 s on 4 vCPUs (AMD EPYC).", "Our DFT code, r²SCAN single point, 146 runs: from 8 s (17 atoms, 96 k-points) to 50 s (34 atoms, 48 k-points) on 16 vCPUs, summing to 66 min.", "Our DFT code, r²SCAN DFPT permittivity and Born charges with their ground state (17 atoms, 81 k-points, 160-point k-mesh for the field's response in a reduced basis): 1.8 min on 16 vCPUs (AMD EPYC).", "phonopy, phonon spectrum and thermal properties from given force constants (17 atoms): 32 s on 4 vCPUs (Intel Xeon).", "phonopy, phonon density of states from given force constants (17 atoms): 13 s on 4 vCPUs (Intel Xeon).", "phonopy, phonon dispersion from given force constants (17 atoms): 1 s on 4 vCPUs (Intel Xeon).", "Together these used 18 vCPU-hours."]}}